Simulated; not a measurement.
{"molecule": "Fe(C4H6)(CO)3", "what": "The cross section and rate for the ionisation of (butadiene)tricarbonyliron by electrons, with its polarisability, in the gas", "formula": "C7H6FeO3", "ligands": {"C4H6": "butadiene", "CO": "carbonyl"}, "about": "Each species is calculated as one molecule in vacuum, in its lowest form found. Molecules are chosen to fill series, and some have never been made.", "series": ["The ions of M(C4H6)(CO)3, in the gas", "The ions of Fe(CO)3L (L neutral), in the gas", "The ions of Fe(C4H6)(CO)ₙ, in the gas"], "method": {"structure": "The lowest form found of the neutral, a singlet, from starts that the learned potential OrbMol-v2 proposed. It was relaxed in ωB97X-D3(BJ), in PySCF.", "cross_section": "The binary-encounter-Bethe (BEB) model of Kim and Rudd (Phys. Rev. A 50, 3954), a formula with no fitted constant, on the binding and kinetic energies of Hartree–Fock orbitals from PySCF 2.15.1. Those are in def2-TZVP. The level with the largest share (45%) of the orbital that ωB97X-D3(BJ)'s ion lacks is moved to ωB97M-V's vertical ionisation energy, as is any that lies above that, and the others keep Hartree–Fock's energies, which are often too deep. The rates depend strongly on those levels, so they're rougher than the peak. It's the total over all the ions that a collision gives, but leaves out excitation followed by autoionisation. Orbitals of like energies are listed together. Atoms beyond Ne have that basis uncontracted, and SBKJC core potentials, after Huo and Kim (Chem. Phys. Lett. 319, 576). Ionisation from those cores is left out.", "on_G₀W₀'s_levels": "The same sum, on ωB97X-D3(BJ)'s orbitals in that basis, with their binding energies from PySCF's G₀W₀ (density-fitted, by analytic continuation), and with no level moved. Each estimates a band of the photoelectron spectrum, without spin–orbit coupling, though beyond about 20 eV a real band often breaks up into satellites. Levels that DFT puts deeper than 40 eV only keep DFT's energies, and are marked so. A level's make-up is Löwdin's, in the free atoms' orbitals.", "dipole_and_polarisability": "ωB97M-V without its VV10 term, in PySCF, with all electrons in x2c-TZVPPall and diffuse functions. The polarisability is the electronic part alone, from the dipole in small static fields."}, "checks_against_measurements": ["On 1 measured peak cross section of a transition metal's compound, BEB on Hartree–Fock's levels is off by 0.30 Å² (2.0%), but that is too few to judge. BEB on G₀W₀'s levels is off by 9.7%.", "The rates, and the cross sections away from the peak, aren't checked.", "On 23 measured first photoelectron bands of transition metals' compounds (mostly closed shells), G₀W₀ is off by a mean of 0.25 eV (2.6%) and at most 0.7 eV, which passes the limit of 5% that was set beforehand. Their deeper levels aren't checked.", "On 16 measured polarisabilities (of hydrides, halides, three metallocenes and OsO4), ωB97M-V is off by a mean of 0.31 Å³ (3.6%), which passes the limit of 6% that was set beforehand, as do its trends. It had no case like this one, so this counts as unchecked."], "vertical_ionisation_energy_eV": {"ωB97M-V": 7.98, "PBE0-D3(BJ)": 8.05, "r²SCAN-D4": 8.25, "B2GP-PLYP-D3(BJ)": 8.83}, "Hartree–Fock_orbitals_[binding_eV,kinetic_eV,electrons]": [[7.9, 53.3, 2, "moved to the ionisation energy"], [9.7, 39.9, 2], [11.8, 85.4, 2], [12.7, 85.0, 2], [12.9, 135.4, 2], [13.5, 154.6, 2], [14.1, 40.7, 2], [14.2, 52.9, 2], [14.9, 47.4, 2], [16.1, 39.8, 2], [17.2, 57.5, 4], [17.6, 54.1, 4], [17.9, 52.2, 6], [18.2, 53.1, 2], [18.8, 41.7, 2], [19.4, 50.6, 2], [19.7, 36.4, 2], [22.1, 70.7, 4], [22.8, 59.7, 2], [23.5, 38.5, 2], [26.2, 39.8, 2], [30.2, 39.1, 2], [41.4, 77.6, 6], [74.5, 104.0, 6], [115.0, 56.5, 2], [307.4, 436.0, 14], [562.5, 794.4, 6]], "BEB_cross_section_Å²": {"8 eV": 0.00318, "10 eV": 0.361, "12 eV": 0.933, "15 eV": 2.07, "20 eV": 4.9, "30 eV": 10.8, "50 eV": 16.7, "70 eV": 18.6, "100 eV": 19.0, "200 eV": 16.3, "500 eV": 10.2, "1000 eV": 6.39}, "its_peak": {"eV": 92, "Å²": 19.1}, "BEB_rate_coefficient_for_Maxwellian_electrons_m³_per_s": {"kT = 2 eV": {"value": 5.1e-16, "with_the_methods'_highest_and_lowest_ionisation_energies": [3.7e-16, 5.1e-16]}, "kT = 3 eV": {"value": 3.3e-15, "with_the_methods'_highest_and_lowest_ionisation_energies": [2.8e-15, 3.3e-15]}, "kT = 5 eV": {"value": 2e-14, "with_the_methods'_highest_and_lowest_ionisation_energies": [1.8e-14, 2e-14]}, "kT = 10 eV": {"value": 1.1e-13, "with_the_methods'_highest_and_lowest_ionisation_energies": [1e-13, 1.1e-13]}}, "on_G₀W₀'s_levels": {"G₀W₀_levels_[binding_eV,kinetic_eV,electrons,make-up]": [[8.1, 86.3, 2, "46% C 2p, 37% Fe 3d"], [8.6, 127.9, 2, "64% Fe 3d"], [8.8, 154.7, 2, "80% Fe 3d"], [8.9, 113.3, 2, "55% Fe 3d, 28% C 2p"], [9.6, 80.4, 2, "56% C 2p, 34% Fe 3d"], [11.7, 38.2, 2, "76% C 2p"], [13.3, 38.2, 2, "70% C 2p, 22% H 1s"], [13.4, 34.3, 2, "56% C 2p, 36% H 1s"], [13.9, 38.7, 2, "64% C 2p, 24% H 1s"], [14.4, 58.4, 2, "38% C 2p, 20% C 2s"], [14.7, 65.6, 2, "29% O 2p, 25% C 2p"], [15.4, 55.0, 4, "60% O 2p, 31% C 2p"], [15.6, 49.7, 2, "44% C 2p, 36% O 2p"], [15.9, 52.7, 8, "56% O 2p, 34% C 2p"], [16.4, 52.6, 2, "41% O 2p, 29% C 2p"], [17.2, 31.1, 2, "63% C 2p, 23% H 1s"], [18.0, 36.4, 2, "35% C 2p, 33% H 1s"], [18.7, 71.3, 4, "52% O 2p, 20% C 2s"], [19.2, 58.2, 2, "31% O 2p, 29% C 2s"], [20.9, 37.3, 2, "38% C 2s, 33% C 2p"], [23.0, 41.2, 2, "56% C 2s, 22% C 2p"], [26.1, 40.0, 2, "65% C 2s"], [34.6, 78.6, 6, "57% O 2s"], [63.6, 103.5, 6, "98% Fe 3p", "DFT's"], [99.0, 56.2, 2, "94% Fe 3s", "DFT's"], [281.4, 435.4, 14, "99% C 1s", "DFT's"], [525.2, 793.7, 6, "100% O 1s", "DFT's"]], "BEB_cross_section_Å²": {"10 eV": 0.463, "12 eV": 1.25, "15 eV": 2.8, "20 eV": 7.01, "30 eV": 14.1, "50 eV": 20.7, "70 eV": 22.7, "100 eV": 23.0, "200 eV": 19.5, "500 eV": 12.2, "1000 eV": 7.56}, "its_peak": {"eV": 88, "Å²": 23.1}, "BEB_rate_coefficient_for_Maxwellian_electrons_m³_per_s": {"kT = 2 eV": 6.6e-16, "kT = 3 eV": 4.5e-15, "kT = 5 eV": 2.7e-14, "kT = 10 eV": 1.4e-13}, "agreement": "Its first level, at 8.14 eV, is 2% above ωB97M-V's vertical ionisation energy. Its peak is 21% above that on Hartree–Fock's levels, and its rate at kT = 3 eV is 35% above theirs."}, "in_ωB97M-V": {"dipole_moment_D": 1.69, "mean_polarisability_Å³": 17.4}, "atoms_in_ωB97X-D3(BJ)_Å": "Fe 0.000 0.000 0.000; C 0.968 -1.093 1.473; C 1.646 0.137 1.204; C 0.878 1.322 1.287; C -0.502 1.176 1.633; H 0.316 -1.173 2.348; H 1.495 -2.021 1.232; H 2.660 0.169 0.797; H 1.298 2.272 0.943; H -1.144 2.055 1.520; H -0.786 0.529 2.467; C -0.551 1.280 -1.141; O -0.917 2.108 -1.837; C 0.868 -0.900 -1.296; O 1.429 -1.493 -2.094; C -1.479 -0.975 0.187; O -2.419 -1.599 0.369", "run_times": ["ωB97X-D3(BJ) relaxations of a neutral species, with its vibrations, and its single points in four functionals and with spin–orbit coupling, and its ions at that structure, its Hartree–Fock orbitals and its dipole in small fields, in PySCF (17 atoms): 2,407 s on 8 vCPUs (AMD EPYC).", "ωB97X-D3(BJ) single points of a neutral and its cation, with the neutral's Hartree–Fock orbitals and G0W0 levels, in PySCF (17 atoms): 347 s on 8 vCPUs (AMD EPYC)."]}